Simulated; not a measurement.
{"formula": "CaAl2O(BO3)2", "space_group": "R-3c", "property": "dielectric response", "method": {"name": "r²SCAN perturbation theory, at 0 K", "program": "dft", "known_error": "In our tests against measurements, in r²SCAN, electronic permittivities of main-group and closed-shell compounds were typically 4% too high (65 crystals), and static ones under 20 were 4% off (85, mostly measured at room temperature)."}, "notes": ["The indices and the reflectance, at normal incidence, hold well below the gap and above the vibrations, and the polarisability is by Clausius and Mossotti's relation. A single permittivity is a mean over directions, and the single index and the reflectance follow from the mean electronic permittivity. The principal indices are listed lowest first, and the birefringence is their spread.", "Tensors have x along a and y in the plane of a and b, and a Born tensor is that of the atom at its site's listed position, with a row for each direction of the field. An element's sites are numbered in the structure's order.", "The listed frequencies are harmonic, at Γ and transverse, with each degenerate set given once. Stability away from Γ wasn't calculated.", "The remaining notes are on the crystal's structure and ground state.", "The gap in r²SCAN is typically 20 to 30% too narrow, by our tests."], "structure": {"cell": {"a": 4.821, "c": 46.675}, "sites": [["Ca", "6b", 0, 0, 0], ["Al", "12c", 0, 0, 0.2141], ["B", "12c", 0, 0, 0.1343], ["O", "6a", 0, 0, 0.25], ["O", "36f", 0.0316, 0.4032, 0.0314]], "relaxed_in": "r²SCAN", "starting_structure": "a calculated one from the Materials Project"}, "values": {"static_permittivity": 5.55, "electronic_permittivity": 2.4, "ionic_permittivity": 3.15, "refractive_index": 1.55, "principal_refractive_indices": [1.501, 1.572, 1.572], "birefringence": 0.071, "reflectance_below_the_gap": 0.046, "electronic_polarisability_Å3_per_formula_unit": 11.9, "static_permittivity_tensor": [[6.29, 0, 0], [0, 6.29, 0], [0, 0, 4.06]], "electronic_permittivity_tensor": [[2.47, 0, 0], [0, 2.47, 0], [0, 0, 2.25]], "born_charges_e": [{"site": "Ca", "mean": 2.33, "tensor": [[2.41, 0.06, 0], [-0.06, 2.41, 0], [0, 0, 2.18]]}, {"site": "Al", "mean": 2.71, "tensor": [[2.62, 0.14, 0], [-0.14, 2.62, 0], [0, 0, 2.88]]}, {"site": "B", "mean": 2.08, "tensor": [[2.8, -0.08, 0], [0.08, 2.8, 0], [0, 0, 0.64]]}, {"site": "O1", "mean": -1.7, "tensor": [[-1.21, 0, 0], [0, -1.21, 0], [0, 0, -2.69]]}, {"site": "O2", "mean": -1.7, "tensor": [[-2.05, -0.54, 0.22], [-0.55, -1.96, -0.14], [0.24, -0.08, -1.09]]}], "infrared_active_frequencies_cm-1": [33, 85, 170, 214, 245, 276, 306, 314, 472, 508, 509, 732, 732, 733, 1017, 1105, 1273, 1273], "permittivity_that_each_adds": [0.31, 0.0, 0.55, 0.37, 0.32, 0.17, 0.12, 0.0, 0.12, 0.11, 0.48, 0.08, 0.01, 0.1, 0.0, 0.07, 0.32, 0.01], "other_optical_frequencies_cm-1": [88, 109, 155, 158, 174, 246, 278, 279, 305, 314, 403, 417, 494, 514, 515, 649, 660, 735, 736, 760, 786, 792, 1015, 1024, 1026, 1165, 1283, 1284], "highest_polar_longitudinal_frequency_cm-1": 1407}, "ground_state": {"method": "r²SCAN", "program": "dft", "energy_above_hull_meV_per_atom": 20, "magnetic_order": "none"}, "notes_on_the_results": {"notes": ["Of the 3.15 that the ions add to the mean permittivity, 0.55 comes from the vibration at 170 cm⁻¹ (kinetic energy 48% O and 46% Ca), 0.48 from that at 509 cm⁻¹ (49% O and 46% Al) and 0.37 from that at 214 cm⁻¹ (59% Ca and 37% O). The lowest vibration that adds 0.1 or more is at 33 cm⁻¹ (54% O, 18% Al, 18% Ca and 10% B), and adds 0.31. The polar vibrations' mean frequency, weighted by what each adds and taken over inverse squares, is 98 cm⁻¹.", "The lowest optical vibration's kinetic energy is 54% O, 18% Al, 18% Ca and 10% B, and the highest one's 73% B and 27% O.", "The structure's symmetry forbids piezoelectricity."]}, "run_times": {"this_property": ["r²SCAN DFPT Γ-point phonons, permittivity and Born charges with their ground state (24 atoms, 49 k-points, 49-point k-mesh for the density and further k-points of its own for the field's response): 34 s on 16 vCPUs (AMD EPYC)."]}}